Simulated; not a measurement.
{"formula": "ZnGa4Al7", "space_group": "P-3m1", "property": "orbital make-up of the electronic states", "method": {"name": "r²SCAN, with Löwdin's projections of the states", "program": "our DFT code", "known_error": "In our tests on 61 crystals, our DFT code and VASP agreed within 0.05 eV on a centre and 1 point on a share nine times in ten, but another choice of orbitals often changes a share by 10 to 60% of itself, and typically moves a centre by 0.1 eV, or by 0.3 for an early metal's d and 0.7 for a metal's p."}, "notes": ["Our DFT code projects the states on free atoms' orbitals, made orthogonal by Löwdin's method, and our own script averages over energy, so counts and shares are approximate.", "A shell's centre is the mean energy of the middle 80% of its filled states, over all its element's atoms, and its marks are the means around their 10% and 90% points. Its count includes its share of the bonds, so a formally empty shell has one too.", "In our tests against measurement (in arXiv:1505.05245 and arXiv:2007.11150), r²SCAN put the d states of Zn and Cd 1.6 to 3.2 eV too high.", "Energies are from the Fermi level, and states are counted down to −17 eV. A shell may have gaps between its marks, so its centre is a mean and needn't be a level. Weight in a distant band can pull a mark far out, and the centre too.", "Densities of states are of both spins, and are converged to about 5%, except beside narrow peaks and in dips. Those at the Fermi level are averaged over about 0.1 eV, so beside a steep edge they take in its tail.", "The rest of the states lies in shells that aren't named, such as most elements' outer s, or in no orbital, as between the atoms. Most metals' empty p shells aren't projected on, so their neighbours' counts and shares take in part of that weight."], "values": {"filled_shells": {"Zn 3d": {"electrons_per_atom": 9.9, "centre_eV": -7.95, "lower_mark_eV": -8.4, "upper_mark_eV": -7.4}, "Ga 4s": {"electrons_per_atom": 1.2, "centre_eV": -5.58, "lower_mark_eV": -10.7, "upper_mark_eV": -1.0}, "Ga 4p": {"electrons_per_atom": 2.0, "centre_eV": -4.62, "lower_mark_eV": -9.7, "upper_mark_eV": -0.8}, "Al 3p": {"electrons_per_atom": 2.1, "centre_eV": -4.67, "lower_mark_eV": -9.4, "upper_mark_eV": -0.9}}, "states_at_the_fermi_level_per_eV_per_atom": 0.34, "mean_states_per_eV_per_atom_in_ranges_from_the_fermi_level": {"−1.5 to 0 eV": 0.34, "−0.3 to 0 eV": 0.34, "0 to 0.3 eV": 0.36, "0 to 1.5 eV": 0.37}, "shares_at_the_fermi_level_percent": {"Al 3p": 37, "Ga 4p": 23, "Ga 4s": 11, "the rest": 29}, "states_at_the_fermi_level_per_eV_per_atom_of_its_element": {"Zn 3d": 0.012, "Ga 4s": 0.12, "Ga 4p": 0.23, "Al 3p": 0.22}}, "structure": {"cell": {"a": 2.856, "c": 27.479}, "sites": [["Zn", "1a", 0, 0, 0], ["Ga", "2d", "1/3", "2/3", 0.1637], ["Ga", "2d", "1/3", "2/3", 0.4154], ["Al", "1b", 0, 0, 0.5], ["Al", "2c", 0, 0, 0.2481], ["Al", "2d", "1/3", "2/3", 0.6691], ["Al", "2d", "1/3", "2/3", 0.9201]], "relaxed_in": "r²SCAN", "starting_structure": "a calculated one from the Alexandria database"}, "ground_state": {"method": "r²SCAN", "program": "our DFT code", "energy_above_hull_meV_per_atom": 69, "magnetic_order": "none"}, "notes_on_the_results": {"notes": ["Within 1.5 eV of the Fermi level the density of states, per eV and atom and averaged over about 0.1 eV, is highest (0.41) at +1.35 eV. Within 1.5 eV of the Fermi level it is lowest (0.30) at the lower end of that range."]}, "run_times": {"this_property": ["Our DFT code, r²SCAN single point with density of states (12 atoms, 588 k-points, 2,028-point k-mesh for the density of states): 17 s on 16 vCPUs (AMD EPYC)."]}}